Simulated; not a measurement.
{"formula": "Y2Pt9Al", "space_group": "Cmmm", "property": "optical response and colour of a metal", "method": {"name": "r²SCAN", "program": "dft", "known_error": "In our tests on 21 metals, its reflectance near 633 nm missed the measured one by 4 percentage points in the median, but by 19 to 28 in copper, TiN and AuAl₂, and in an earlier test by 38 in VN."}, "notes": ["The spectrum is that of independent particles, without local fields or spin–orbit coupling. The free electrons' damping isn't calculated, but taken as 0.1 eV. The transitions between bands are smeared by 0.1 eV, and their lifetimes, which would smooth peaks and dips, are left out.", "A reflectance is a flat surface's at normal incidence, and the colour is that of its mirror reflection in daylight. They and ε are means over polarisations. The film is free-standing and has that mean ε, and the sunlight is AM1.5G. The sphere is far smaller than the wavelength, and a value for a range is a mean over photon energy.", "The lowest plasmon is taken as the first energy at which ε₁ rises through zero with an ε₂ under 2, or under 5 if that zero is sharp."], "structure": {"cell": {"a": 5.392, "b": 8.938, "c": 8.881}, "sites": [["Y", "4k", 0, 0, 0.2324], ["Pt", "2b", 0.5, 0, 0], ["Pt", "4e", 0.25, 0.25, 0], ["Pt", "4f", 0.25, 0.25, 0.5], ["Pt", "8n", 0, 0.3372, 0.2549], ["Al", "2c", 0.5, 0, 0.5]], "relaxed_in": "r²SCAN", "starting_structure": "a guess, made by putting other elements into a known structure and scaling its cell"}, "values": {"unscreened_plasma_energy_of_free_electrons_eV": 4.11, "least_unscreened_plasma_energy_over_polarisations_eV": 3.95, "polarisation_of_plasmon_and_onset": "none, as they are those of the mean ε", "lowest_plasmon_eV": null, "interband_onset_eV": null, "reflectance_percent": {"450 nm": 56, "550 nm": 62, "633 nm": 63, "650 nm": 63}, "permittivity_at_633_nm": {"ε1": -6.3, "ε2": 25}, "interband_ε2": {"0.5 eV": 80, "0.75 eV": 55, "1 eV": 46, "1.25 eV": 41, "1.5 eV": 28, "2 eV": 24, "3 eV": 13, "5 eV": 7.3}, "plasmonic_quality_−ε1/ε2_at_633_nm": 0.25, "colour_CIELAB": {"L*": 83, "a*": -1, "b*": 4, "C*": 5}, "sunlight_absorbed_by_an_opaque_piece_percent": 36, "daylight_through_a_10_nm_film_percent": 20, "width_of_hyperbolic_range_eV": 0.0, "absorption_of_a_small_sphere_in_water_um2_per_um3": {"400 to 700 nm": 15, "700 to 1350 nm": 4.3}, "mean_interband_ε2_from_800_to_2500_nm": 48}, "ground_state": {"method": "r²SCAN", "program": "dft", "energy_above_hull_meV_per_atom": 43, "magnetic_order": "none"}, "notes_on_the_results": {"notes": ["The free electrons' plasma energy is 4.11 eV (4.1 along a, 3.9 along b and 4.3 along c). The mean ε₁ first rises through zero at 6.38 eV, but with an ε₂ of 4.4 that is too damped to count as a plasmon. With such a loss a zero counts only if its width is under a fifth of its energy, and this one's width is more than that energy. The mean ε has no plasmon up to 24 eV.", "The mean ε₂ of the transitions between bands is already over 1 at 0.3 eV, the lowest energy that is looked at, so no onset is given.", "At 633 nm, by axis, ε is −1.5 + 27i along a, −0.74 + 25i along b and −17 + 23i along c. Depending on the polarisation, it reflects 59% along a, 58% along b and 72% along c, a contrast of 14 points.", "The absorption of a small sphere of it in water has no strong, clear peak between 0.5 and 5 eV, but rises to 68 μm² per μm³ by 5 eV. The sphere's plasmon needs ε₁ near −3.5 and a small ε₂.", "From 5.89 eV to 7.06 eV, ε₁ is negative for one polarisation and positive for another, and that is the widest of several such stretches. But to count as hyperbolic it has to be larger in size than ε₂ in both, and no such range is 0.05 eV wide. Within that stretch it comes nearest at 6.33 eV, where ε is −0.14 + 4.3i along a, −0.61 + 4.7i along b and 0.53 + 4.0i along c."]}, "run_times": {"this_property": ["r²SCAN single point with independent-particle optics (12 atoms, 288 k-points, 144-point k-mesh for the optics, 213 bands, k·p interpolation between the k-points): 5.8 min on 4 vCPUs (Intel Xeon)."]}}